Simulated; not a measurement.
{"step": "AlH(CH3)* → AlH* + CH3*", "face": "Al₃Ti(110)", "about": "Part of a network of reactions for the thermal atomic layer deposition of Al3Ti on itself. The slab was cut from the crystal at rev-vdW-DF2's lattice (a = 3.833, c = 8.610 Å), and is 8.1 Å thick, with its lowest 57% of atoms held and Al outermost. In rev-vdW-DF2 it had the lowest surface energy of 23 endings of 9 low-index faces that aren't polar, each in its smallest cell, at chemical potentials midway between those of the film's equilibria with its two neighbouring solids. In rev-vdW-DF2's tests of this slab with Cl, CO and an adatom, a finer k-mesh than the energies' moved an energy of adsorption by up to 0.03 eV (1.9%), a wider cell (where the site was the same) by 0.007 eV (0.5%), and more held layers by 0.07 eV (4.5%), where the percentages are of those energies' mean size.", "method": "Plane-wave PAW DFT in our DFT code. rev-vdW-DF2 made the structures and vibrations, from starts that learned potentials proposed, and r²SCAN+rVV10, optB88-vdW and RPBE are single points on those structures. optB88-vdW is close kin to rev-vdW-DF2, so their agreement shows little, and RPBE has no dispersion, so it binds large fragments too weakly. A star marks what is adsorbed. Each fragment is alone in its cell on a clean face, where a film that grows is crowded and rough. Energies are electronic, with no zero-point energy unless they say so. The slab is Al66Ti18, with its lowest 48 atoms held, in a cell of 1.40 nm² by 25 Å, with a dipole correction. Its k-mesh is 2×2 shifted for structures and 3×3 shifted for energies, which are extrapolated from a Gaussian smearing of 0.2 eV. Each energy had a search for lower electronic states. rev-vdW-DF2's also tested for a magnet, and the other methods have spin only where it found one. Wavenumbers are with the slab held still, so by the reduced mass the stretch of a bond to one of its atoms is too low, by up to about half where that atom is much the lighter. Reactants and products are each at their lowest found, and apart, from runs that aren't among those timed here. Atoms count as bonded within 1.22 times the sum of their covalent radii plus 0.1 Å, and hollows of different stacking aren't told apart.", "search": "The learned potential PET-MAD began 18 scans and 40 guesses with the bonds half made, and refined the lowest, which it also tried at 24 other places. Another learned potential climbed from 32 copies of the lowest tops. DFT tried 2 of the lowest paths, and a lower one may exist. Moves between sites and conformers are taken to be faster than the step. One calculator jumped between all these structures, which is the likely cause of any warning on its trajectory's energy.", "known_errors": ["Against 15 barriers of small molecules on Ru, Rh, Ir and NiAl, derived from measurements (three are those of functionals that match molecular beams, one of them RPBE), the mean absolute error was 0.41 eV (46% of the mean size) in rev-vdW-DF2, 0.50 (55%) in r²SCAN+rVV10, 0.35 (39%) in optB88-vdW and 0.16 (18%) in RPBE. On average rev-vdW-DF2 put the 7 from the gas 0.56 eV (77%) too low, the 5 splittings on the surface 0.29 eV (31%) too low and the 3 recombinations 0.28 eV (22%) too high. In rev-vdW-DF2, 29 differences between them of over 0.2 eV (0.87 on average) were 58% off, and 86% had the right sign. So rev-vdW-DF2 missed our pass mark (0.2 eV and 25%, with differences under 50% off and 85% right in sign). RPBE met it. Trends between faces are barely tested. No measured case had a halogen, a precursor or a large ligand, or was on Mo or a silicide.", "In all 26 whole reactions that were checked against tabulated enthalpies (of metal halides, carbonyls and RuO₄), all four methods put the way from the gaseous precursor to the film too far uphill, by a mean 1.6 to 1.9 eV a molecule (47% to 57% of the mean size). Their spread doesn't show this error, and how it's shared among the steps is unknown.", "A random 162 steps were searched again on PET-MAD alone, about three times as hard and from another seed. In rev-vdW-DF2 its top was over 0.1 eV lower (about 14% of a typical barrier) in 24, and that much higher in 11. Only 10 of the lower ones were converged saddles that lead to the products, and those were at most 0.5 eV lower.", "As a test of the program alone, VASP made r²SCAN+rVV10 single points on the same structures for 1099 steps of smaller fragments without spin. Its barriers differed from our DFT code's by a mean 0.004 eV (0.6% of their mean size), and by at most 0.03."], "outcome": "The top is a saddle that was converged on DFT's forces, with a negative curvature along its mode. DFT relaxations from its two sides gave the structures before and after it. Those could stop at 0.05 eV/Å, so either may be a shelf and no true minimum. The saddle's mode hardly changes the reacting Al–C distance, so it's mainly another motion, such as a turn, a slide or an approach to the slab.", "top_above_the_reactants_eV": {"rev-vdW-DF2": 0.55, "r²SCAN+rVV10": 0.59, "optB88-vdW": 0.56, "RPBE": 0.61, "range": "0.06 eV, 10% of their mean size (0.04 eV without RPBE)"}, "reaction_energy_eV": {"rev-vdW-DF2": 0.53, "r²SCAN+rVV10": 0.63, "optB88-vdW": 0.52, "RPBE": 0.55, "range": "0.11 eV, 20% of their mean size (0.11 eV without RPBE)", "signs": "agree"}, "rates": {"about": "By transition-state theory, at kT/h over the highest in free energy of the top and the two sides, with no tunnelling, diffusion or count of equivalent paths. Where two fragments meet, a constant is per site, and is to be multiplied by both coverages. The adsorbate's atoms vibrate harmonically on a rigid slab, with imaginary modes and those under 50 cm⁻¹ raised to that, which understates the entropy of what is loosely bound.", "°C": [200, 300, 400], "forward": {"rev-vdW-DF2_zero_point_change_to_the_top_eV": -0.04, "rev-vdW-DF2_prefactor_over_the_top_at_300_°C_per_s": "3.0e+12", "log10_rate_constant_per_s": {"rev-vdW-DF2": [6.9, 7.9, 8.6], "r²SCAN+rVV10": [6.6, 7.6, 8.4], "optB88-vdW": [6.9, 7.9, 8.6], "RPBE": [6.3, 7.4, 8.2], "range": [0.6, 0.5, 0.4], "range_without_RPBE": [0.3, 0.3, 0.2]}}, "backward": {"rev-vdW-DF2_zero_point_change_to_the_top_eV": 0.0, "rev-vdW-DF2_prefactor_over_the_top_at_300_°C_per_s": "5.8e+11", "log10_rate_constant_per_s": {"rev-vdW-DF2": [11.6, 11.6, 11.6], "r²SCAN+rVV10": [12.3, 12.2, 12.1], "optB88-vdW": [11.3, 11.4, 11.4], "RPBE": [11.1, 11.2, 11.3], "range": [1.2, 1.0, 0.8], "range_without_RPBE": [1.0, 0.8, 0.7]}}}, "in_rev-vdW-DF2": {"apart": {"AlH(CH3)*": "Al to 3 Al and 1 Ti; H to 1 Al", "AlH*": "Al to 4 Al and 1 Ti", "CH3*": "C to 1 Al"}, "along_the_path": {"before": {"eV_against_the_top_on_the_structures_mesh": -0.55, "parting_Al1–C2_Å": 1.97, "bonded": "Al to 3 Al and 1 Ti; H to 1 Al"}, "top": {"eV_against_the_top_on_the_structures_mesh": 0.0, "parting_Al1–C2_Å": 2.07, "bonded": "Al to 4 Al and 1 Ti"}, "after": {"eV_against_the_top_on_the_structures_mesh": -0.12, "parting_Al1–C2_Å": 3.21, "bonded": "Al to 4 Al and 1 Ti; C to 1 Al"}}, "at_the_top": {"bonds_to_the_slab_Å": {"Al1–Al(s)": [2.72, 2.87, 3.01, 3.12], "Al1–Ti(s)": [2.74]}, "own_bonds_Å": {"Al1–C2": 2.07, "C2–H3": 1.1, "C2–H4": 1.11, "C2–H5": 1.1, "Al1–H6": 1.61}, "bader_charge_e": -0.32, "bader_charges_e": {"Al1": 1.2, "C2": -0.8, "H3": 0.01, "H4": -0.03, "H5": 0.03, "H6": -0.72}, "work_function_eV": {"clean": 4.3, "with_it": 4.34}, "d_band_centre_of_the_bonded_atoms_when_clean_eV": 1.23, "largest_move_of_a_slab_atom_Å": 0.08, "wavenumbers_cm-1": "73i 71 118 132 154 243 347 470 508 583 670 1191 1372 1389 1752 2888 2938 2987", "structure_Å": "Al1 0.00 0.00 1.43; C2 -1.35 -1.15 2.50; H3 -2.19 -0.50 2.78; H4 -1.81 -2.14 2.30; H5 -0.73 -1.33 3.39; H6 1.00 0.59 2.55; Ti(s) 0.08 0.18 -1.30; Al(s) -1.32 -1.95 0.06; Al(s) 1.47 2.33 -0.03; Al(s) 1.47 -1.98 -0.03; Al(s) -1.29 2.32 0.00"}}, "notes": ["In r²SCAN+rVV10 the top lies below the reactants or the products, so the barrier is only the rise to the higher of those."], "run_times": ["a search for a fragment's poses with the learned potential PET-MAD (90 atoms): 169 s on 16 vCPUs (AMD EPYC).", "a search for a step's saddles with the learned potential PET-MAD (90 atoms): 998 s on 16 vCPUs (AMD EPYC).", "rev-vdW-DF2 search for a saddle and its ends in our DFT code, with the learned potential PET-MAD choosing the steps (90 atoms): 638 s on 16 vCPUs (Intel Xeon).", "rev-vdW-DF2 relaxation of a slab in our DFT code (84 atoms): 22 s on 16 vCPUs (AMD EPYC).", "rev-vdW-DF2 single point on a slab in our DFT code, with a search for lower electronic states, 3 runs (84 to 90 atoms): 16 to 228 s each on 16 vCPUs (AMD EPYC).", "r²SCAN+rVV10 single point on a slab in our DFT code, with a search for lower electronic states, 2 runs (84 to 90 atoms): 87 to 182 s each on 16 vCPUs (AMD EPYC, Intel Xeon).", "optB88-vdW single point on a slab in our DFT code, with a search for lower electronic states, 2 runs (84 to 90 atoms): 23 to 38 s each on 16 vCPUs (AMD EPYC).", "RPBE single point on a slab in our DFT code, with a search for lower electronic states, 2 runs (84 to 90 atoms): 21 to 34 s each on 16 vCPUs (AMD EPYC).", "searches for saddles and their ends with a learned potential, and not DFT (90 atoms): 32 s on one shared H100.", "rev-vdW-DF2 force constants of an adsorbate by finite differences in our DFT code (90 atoms): 372 s on 16 vCPUs (AMD EPYC)."]}